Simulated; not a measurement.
{"formula": "SrAgTe2Se4", "space_group": "I-42m", "property": "relaxed structure and formation energy", "method": {"name": "r²SCAN+rVV10", "program": "dft"}, "notes": ["The values with spin–orbit coupling rest on a further run, with no atom moved. All the others leave it out.", "The hull is built from a list of measured and predicted phases of these elements, in the same method. Most of those were relaxed by a learned potential and then loosely by DFT, which in a few left the potential's cell as it was.", "In our tests the cohesive energies of 22 transition metals missed by 0.4 eV per atom on average, and a compound carries its elements' errors in proportion.", "The states at the Fermi level are averaged over about 0.1 eV.", "Our list of phases has no other structure of this formula, so none was compared."], "values": {"formation_energy_eV_per_atom": -0.56, "energy_above_hull_meV_per_atom": 87, "cohesive_energy_eV_per_atom": 3.18, "band_gap_eV": 0.0, "states_at_fermi_level_per_eV_per_atom": 0.28, "unenhanced_sommerfeld_coefficient_mJ_per_K2_per_mol_of_atoms": 0.67, "density_g_per_cm3": 5.95, "volume_Å3_per_atom": 26.75, "magnetic_order": "none", "formation_energy_with_spin_orbit_eV_per_atom": -0.561, "band_gap_with_spin_orbit_eV": 0.0, "states_at_fermi_level_with_spin_orbit_per_eV_per_atom": 0.28, "dimensions_of_bonding": 3, "is_polar": false, "nearest_neighbours_Å": {"Ag–Se": 2.66, "Te–Se": 2.75, "Sr–Se": 3.27}, "neighbours": {"Ag": "4 Se at 2.66 Å [AgSe₄ tetrahedron, angles 106 to 117°]", "Sr": "8 Se (4 at 3.27 and 4 at 3.38 Å) [SrSe₈ triangular dodecahedron]", "Te": "4 Se at 2.75 Å", "Se": "1 Ag at 2.66 Å, 2 Te at 2.75 Å and 2 Sr at 3.27 and 3.38 Å"}, "shortest_distances_of_other_pairs_Å": {"Ag–Sr": 3.74}, "lowest_mixture_of_other_formulas": [{"formula": "SrTeSe3", "space_group": "P2_12_12_1", "share_of_atoms": 0.625, "formation_energy_eV_per_atom": -0.992, "structure_is_by_analogy": true}, {"formula": "Ag2Se", "space_group": "P2_12_12_1", "share_of_atoms": 0.188, "formation_energy_eV_per_atom": -0.125, "structure_is_from": "the Materials Project"}, {"formula": "Te2Se", "space_group": "C2", "share_of_atoms": 0.188, "formation_energy_eV_per_atom": -0.019, "structure_is_from": "our own calculations"}], "energy_above_that_mixture_meV_per_atom": 87}, "structure": {"cell": {"a": 7.566, "c": 7.475}, "sites": [["Ag", "2a", 0, 0, 0], ["Sr", "2b", 0, 0, 0.5], ["Te", "4d", 0, 0.5, 0.25], ["Se", "8i", 0.2118, 0.2118, 0.1855]], "relaxed_in": "r²SCAN+rVV10", "before_relaxation": {"source": "a calculated one from the Alexandria database", "space_group": "I-42m", "cell": {"a": 7.658, "c": 7.588}, "sites": [["Ag", "2a", 0, 0, 0], ["Sr", "2b", 0, 0, 0.5], ["Te", "4d", 0, 0.5, 0.25], ["Se", "8i", 0.2107, 0.2107, 0.1851]]}}, "notes_on_the_results": {"notes": ["DFT reaches this structure both by itself and after a learned potential has taken the relaxation's first steps. No distortion of lower symmetry was looked for, except any that an order of spins or orbitals brings, so the crystal may be unstable against one.", "Through its 4 Se, Ag shares edges with 2 Sr, and corners with 4 Sr and 8 Te. Through its 8 Se, Sr shares edges with 2 Ag and 8 Te, and corners with 4 Ag and 8 Sr. Through its 4 Se, Te shares edges with 4 Sr, and corners with 4 Ag and 4 Te (Te–Se–Te 153°).", "The formation energy is relative to fcc Ag, fcc Sr (ferromagnetic in r²SCAN+rVV10, unlike the real metal; the moments lower that metal by about 8 meV per Sr atom), trigonal Te and trigonal Se.", "No lower state came from starting with parallel spins."], "on_the_method": {"known_error": "On compounds with a large volume per atom in our tests, it missed measured formation enthalpies by 0.06 eV per atom and volumes by 1.7% on average. Its competing phases and elements may have used any of our builds. Put on one zero, their energies agreed within 0.13 meV per atom in nine of ten, but about one magnetic run in fifty ended in another state."}}, "run_times": {"relaxation_and_ground_state": ["The learned potential PET-MAD, first guess at the structure, which DFT may not use (8 atoms): 10 s on 4 vCPUs (AMD EPYC).", "r²SCAN+rVV10 single point, 13 runs (8 atoms): from 11 s (192 k-points, light settings) to 29 s (8×8×8 k-mesh) on 4 vCPUs (AMD EPYC), summing to 3.9 min.", "r²SCAN+rVV10 single point, 4 runs (16 atoms, spin-polarised, light settings): from 15 s (96 k-points) to 30 s (108 k-points) on 16 vCPUs (AMD EPYC), summing to 86 s.", "r²SCAN+rVV10 relaxation, 3 runs (8 atoms): from 15 s (192 k-points, 7 steps) to 28 s (384 k-points, 8 steps) on 16 vCPUs (AMD EPYC), summing to 61 s.", "r²SCAN+rVV10 relaxation (8 atoms, 4×4×4 k-mesh, 6 steps): 18 s on 4 vCPUs (AMD EPYC).", "r²SCAN+rVV10 single point with band energies (8 atoms, 6×6×6 k-mesh, bands at 106 k-points): 13 s on 16 vCPUs (AMD EPYC).", "r²SCAN+rVV10 single point with density of states (8 atoms, 5×5×5 k-mesh, 10×10×10 k-mesh for the density of states): 15 s on 16 vCPUs (AMD EPYC).", "r²SCAN+rVV10+SOC single point with density of states (8 atoms, 5×5×5 k-mesh, 10×10×10 k-mesh for the density of states): 15 s on 16 vCPUs (AMD EPYC).", "Together these used 68 vCPU-minutes."]}}